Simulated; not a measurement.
{"formula": "CaPtZn", "space_group": "Cmcm", "property": "Bader charges", "method": {"name": "r²SCAN, with Bader's analysis of the density", "program": "our DFT code", "known_error": "In our tests on over 100 crystals, our DFT code's and VASP's mean charges of an element differed by 0.01 e in the median, and by about 0.3 e at most, in perchlorates, where our DFT code's match a calculation with all the electrons."}, "notes": ["A Bader charge is not an oxidation state: in a salt it's usually smaller, and in an alloy it also counts how the atoms share the space.", "Our own script averages the atoms' charges, and gives any maximum of the density on a bond between two like atoms of a non-metal or metalloid to those atoms.", "Electrons between the atoms, as in an electride, count as an atom's unless the density has a maximum there.", "The values leave out spin–orbit coupling."], "caution": "The crystal's structure or ground state is in some doubt; see the notes after the results.", "structure": {"cell": {"a": 4.147, "b": 10.329, "c": 5.543}, "sites": [["Ca", "4c", 0, 0.2878, 0.25], ["Pt", "4c", 0, 0.5742, 0.25], ["Zn", "4a", 0, 0, 0]], "relaxed_in": "r²SCAN", "starting_structure": "a calculated one from the Open Quantum Materials Database"}, "values": {"mean_charges_e": {"Ca": 1.37, "Pt": -1.51, "Zn": 0.14}, "mean_basin_volumes_Å3": {"Ca": 13.9, "Pt": 28.8, "Zn": 16.6}}, "ground_state": {"method": "r²SCAN", "program": "our DFT code", "energy_above_hull_meV_per_atom": 52, "magnetic_order": "none"}, "notes_on_the_results": {"notes": ["The remaining notes are on the crystal's structure and ground state.", "The crystal lies 52 meV per atom above another structure of this formula, one built by analogy with a form of CaPdZn, in space group Pnma."]}, "run_times": {"this_property": ["Our DFT code, r²SCAN single point with Bader charges (6 atoms, 756 k-points): 21 s on 4 vCPUs (Intel Xeon)."]}}